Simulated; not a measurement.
{"step": "Al(CH3CH(CH2)CH3)F2* → AlF2* + CH3CH(CH2)CH3*", "abbreviations": {"CH3CH(CH2)CH3": "isobutyl, C4H9"}, "face": "IrAl(110)", "about": "Part of a network of reactions for the thermal atomic layer deposition of IrAl on itself. The slab was cut from the crystal at rev-vdW-DF2's lattice (a = 3.006 Å), and is 6.5 Å thick, with its lowest 50% of atoms held and Al and Ir outermost. In rev-vdW-DF2 it had the lowest surface energy, by only 1 to 3%, of 8 endings of 5 low-index faces that aren't polar, each in its smallest cell, at chemical potentials midway between those of the film's equilibria with its two neighbouring solids. In rev-vdW-DF2's tests of this slab with Cl, CO and an adatom, a finer k-mesh than the energies' moved an energy of adsorption by up to 0.04 eV (2.2%), a wider cell (where the site was the same) by 0.02 eV (1.0%), and more held layers by 0.08 eV (4.1%), where the percentages are of those energies' mean size.", "method": "Plane-wave PAW DFT in our DFT code. rev-vdW-DF2 made the structures and vibrations, from starts that learned potentials proposed, and r²SCAN+rVV10, optB88-vdW and RPBE are single points on those structures. optB88-vdW is close kin to rev-vdW-DF2, so their agreement shows little, and RPBE has no dispersion, so it binds large fragments too weakly. A star marks what is adsorbed. Each fragment is alone in its cell on a clean face, where a film that grows is crowded and rough. Energies are electronic, with no zero-point energy unless they say so. The slab is Al32Ir32, with its lowest 32 atoms held, in a cell of 1.02 nm² by 25 Å, with a dipole correction. Its k-mesh is 2×2 shifted for structures and 3×3 for energies, which are extrapolated from a Gaussian smearing of 0.2 eV. Each energy had a search for lower electronic states. rev-vdW-DF2's also tested for a magnet, and the other methods have spin only where it found one. Wavenumbers are with the slab held still, so by the reduced mass the stretch of a bond to one of its atoms is too low, by up to about half where that atom is much the lighter. Reactants and products are each at their lowest found, and apart, from runs that aren't among those timed here. Free molecules and solids were relaxed in rev-vdW-DF2 too, in cells and meshes of their own, and each method has one cutoff for them and the slab. Atoms count as bonded within 1.22 times the sum of their covalent radii plus 0.1 Å, and hollows of different stacking aren't told apart.", "search": "The learned potential PET-MAD began 18 scans and 40 guesses with the bonds half made, and refined the lowest, which it also tried at 24 other places. Another learned potential climbed from 32 copies of the lowest tops. DFT tried 2 of the lowest paths, and a lower one may exist. Moves between sites and conformers are taken to be faster than the step. One calculator jumped between all these structures, which is the likely cause of any warning on its trajectory's energy.", "known_errors": ["Against 15 barriers of small molecules on Ru, Rh, Ir and NiAl, derived from measurements (three are those of functionals that match molecular beams, one of them RPBE), the mean absolute error was 0.41 eV (46% of the mean size) in rev-vdW-DF2, 0.50 (55%) in r²SCAN+rVV10, 0.35 (39%) in optB88-vdW and 0.16 (18%) in RPBE. On average rev-vdW-DF2 put the 7 from the gas 0.56 eV (77%) too low, the 5 splittings on the surface 0.29 eV (31%) too low and the 3 recombinations 0.28 eV (22%) too high. In rev-vdW-DF2, 29 differences between them of over 0.2 eV (0.87 on average) were 58% off, and 86% had the right sign. So rev-vdW-DF2 missed our pass mark (0.2 eV and 25%, with differences under 50% off and 85% right in sign). RPBE met it. Trends between faces are barely tested. No measured case had a halogen, a precursor or a large ligand, or was on Mo or a silicide.", "In all 26 whole reactions that were checked against tabulated enthalpies (of metal halides, carbonyls and RuO₄), all four methods put the way from the gaseous precursor to the film too far uphill, by a mean 1.6 to 1.9 eV a molecule (47% to 57% of the mean size). Their spread doesn't show this error, and how it's shared among the steps is unknown.", "A random 162 steps were searched again on PET-MAD alone, about three times as hard and from another seed. In rev-vdW-DF2 its top was over 0.1 eV lower (about 14% of a typical barrier) in 24, and that much higher in 11. Only 10 of the lower ones were converged saddles that lead to the products, and those were at most 0.5 eV lower.", "As a test of the program alone, VASP made r²SCAN+rVV10 single points on the same structures for 1099 steps of smaller fragments without spin. Its barriers differed from our DFT code's by a mean 0.004 eV (0.6% of their mean size), and by at most 0.03."], "outcome": "In DFT a rough band between a minimum of the reactants and one of the products showed no saddle above both, so the top is the highest minimum on it.", "top_above_the_reactants_eV": {"r²SCAN+rVV10": 0.17, "optB88-vdW": 0.5, "RPBE": 0.54}, "top_above_the_free_molecule_eV": {"r²SCAN+rVV10": -2.32, "optB88-vdW": -1.85, "RPBE": -0.64, "signs": "agree"}, "reaction_energy_eV": {"rev-vdW-DF2": -0.18, "r²SCAN+rVV10": -0.25, "optB88-vdW": -0.02, "RPBE": -0.06, "range": "0.23 eV, 180% of their mean size (0.23 eV without RPBE)", "signs": "too near zero to tell"}, "rates": {"about": "By transition-state theory, at kT/h over the highest in free energy of the top and the two sides, with no tunnelling, diffusion or count of equivalent paths. Where two fragments meet, a constant is per site, and is to be multiplied by both coverages. The adsorbate's atoms vibrate harmonically on a rigid slab, with imaginary modes and those under 50 cm⁻¹ raised to that, which understates the entropy of what is loosely bound.", "°C": [200, 300, 400], "forward": {"rev-vdW-DF2_zero_point_change_to_the_top_eV": -0.04, "rev-vdW-DF2_prefactor_over_the_top_at_300_°C_per_s": "1.6e+13", "log10_rate_constant_per_s": {"rev-vdW-DF2": [10.2, 10.8, 11.2], "r²SCAN+rVV10": [11.7, 12.0, 12.3], "optB88-vdW": [8.1, 9.1, 9.8], "RPBE": [7.7, 8.8, 9.5], "range": [4.0, 3.2, 2.8], "range_without_RPBE": [3.6, 2.9, 2.5]}}, "backward": {"rev-vdW-DF2_zero_point_change_to_the_top_eV": -0.01, "rev-vdW-DF2_prefactor_over_the_top_at_300_°C_per_s": "6.7e+12", "log10_rate_constant_per_s": {"rev-vdW-DF2": [7.6, 8.5, 9.2], "r²SCAN+rVV10": [8.3, 9.2, 9.8], "optB88-vdW": [7.2, 8.3, 9.0], "RPBE": [6.4, 7.6, 8.4], "range": [1.6, 1.4], "range_without_RPBE": [1.1, 0.9, 0.8]}}, "from_the_gas": {"about": "Of an ideal gas that is trapped at every collision, and then either leaves or takes this step, on 15 sites a nm².", "collisions_per_site_and_s_at_10_Pa": [7300.0, 6600.0, 6100.0], "log10_chance_per_collision": {"rev-vdW-DF2": [0.0, 0.0, 0.0], "r²SCAN+rVV10": [0.0, 0.0, 0.0], "optB88-vdW": [0.0, 0.0, 0.0], "RPBE": [0.0, -0.2, -0.6], "range": [0.0, 0.2, 0.6], "range_without_RPBE": [0.0, 0.0, 0.0]}}}, "in_rev-vdW-DF2": {"apart": {"Al(CH3CH(CH2)CH3)F2*": "Al to 2 Al and 1 Ir; F to 1 Al (×2)", "AlF2*": "Al to 2 Al and 2 Ir; F to 1 Al", "CH3CH(CH2)CH3*": "C to 1 Ir"}, "along_the_path": {"before": {"eV_against_the_top_on_the_structures_mesh": -0.08, "parting_Al1–C2_Å": 2.4, "bonded": "Al to 2 Al and 2 Ir; C to 1 Ir; F to 1 Al"}, "top": {"eV_against_the_top_on_the_structures_mesh": 0.0, "parting_Al1–C2_Å": 3.07, "bonded": "Al to 2 Al and 2 Ir; C to 1 Ir; H to 1 Ir; F to 1 Al"}, "after": {"eV_against_the_top_on_the_structures_mesh": 0.0, "parting_Al1–C2_Å": 3.07, "bonded": "Al to 2 Al and 2 Ir; C to 1 Ir; H to 1 Ir; F to 1 Al"}}, "at_the_top": {"bonds_to_the_slab_Å": {"Al1–Ir(s)": [2.41, 2.65], "Al1–Al(s)": [2.71, 3.04], "C2–Ir(s)": [2.2], "H3–Ir(s)": [1.97], "F15–Al(s)": [1.94]}, "own_bonds_Å": {"C2–H3": 1.18, "C2–C5": 1.56, "C5–C7": 1.53, "C5–C11": 1.53, "Al1–F15": 1.8, "Al1–F16": 1.67}, "bader_charge_e": 0.26, "bader_charges_e": {"Al1": 2.26, "C2": -0.23, "C5": 0.07, "C7": 0.01, "C11": 0.03, "F15": -0.95, "F16": -0.87}, "work_function_eV": {"clean": 5.22, "with_it": 5.08}, "d_band_centre_of_the_bonded_atoms_when_clean_eV": -1.69, "largest_move_of_a_slab_atom_Å": 0.33, "wavenumbers_cm-1": "38 45 67 96 133 141 154 164 190 199 238 244 257 303 328 394 420 529 532 635 793 811 888 912 939 1033 1076 1133 1163 1235 1280 1300 1349 1352 1374 1412 1434 1443 1451 2105 2894 2897 2933 2953 2972 2999 3007 3016", "structure_Å": "Al1 0.00 0.00 1.89; C2 1.69 2.56 1.88; H3 2.34 3.52 1.68; H4 0.76 3.04 2.23; C5 2.42 1.94 3.12; H6 2.32 0.84 3.09; C7 3.91 2.26 3.17; H8 4.36 1.84 4.09; H9 4.09 3.35 3.17; H10 4.48 1.83 2.33; C11 1.72 2.45 4.39; H12 1.80 3.55 4.46; H13 2.18 2.01 5.28; H14 0.66 2.18 4.39; F15 -1.29 1.24 2.11; F16 0.50 -0.50 3.39; Al(s) 2.06 -1.12 -0.05; Al(s) -1.56 1.44 0.20; Ir(s) 1.28 1.42 0.04; Ir(s) -0.58 -1.08 -0.19; Ir(s) 2.87 3.78 -0.20"}}, "notes": ["No barrier was sought between the gas and its adsorbed state."], "run_times": ["a search for a fragment's poses with the learned potential PET-MAD (80 atoms): 415 s on 16 vCPUs (Intel Xeon).", "a search for a step's saddles with the learned potential PET-MAD (80 atoms): 1,496 s on 16 vCPUs (AMD EPYC).", "rev-vdW-DF2 search for a saddle and its ends in our DFT code, with the learned potential PET-MAD choosing the steps, 2 runs (80 atoms): 622 to 942 s each on 16 vCPUs (AMD EPYC, Intel Xeon).", "rev-vdW-DF2 relaxation of a slab in our DFT code (64 atoms): 18 s on 16 vCPUs (AMD EPYC).", "rev-vdW-DF2 single point on a slab in our DFT code, with a search for lower electronic states, 3 runs (64 to 80 atoms): 13 to 289 s each on 16 vCPUs (AMD EPYC).", "r²SCAN+rVV10 single point on a slab in our DFT code, with a search for lower electronic states, 2 runs (64 to 80 atoms): 79 to 174 s each on 16 vCPUs (AMD EPYC).", "optB88-vdW single point on a slab in our DFT code, with a search for lower electronic states, 2 runs (64 to 80 atoms): 30 to 92 s each on 16 vCPUs (AMD EPYC, Intel Xeon).", "RPBE single point on a slab in our DFT code, with a search for lower electronic states, 2 runs (64 to 80 atoms): 19 to 76 s each on 16 vCPUs (AMD EPYC, Intel Xeon).", "searches for saddles and their ends with a learned potential, and not DFT (80 atoms): 16 s on one shared H100.", "rev-vdW-DF2 force constants of an adsorbate by finite differences in our DFT code, 3 runs (80 atoms): 332 to 520 s each on 16 vCPUs (AMD EPYC, Intel Xeon)."]}